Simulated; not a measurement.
{"formula": "La2PdPtSn4", "space_group": "Pm", "property": "Bader charges", "method": {"name": "r²SCAN, with Bader's analysis of the density", "program": "our DFT code", "known_error": "In our tests on over 100 crystals, our DFT code's and VASP's mean charges of an element differed by 0.01 e in the median, and by about 0.3 e at most, in perchlorates, where our DFT code's match a calculation with all the electrons."}, "notes": ["Sites are numbered by element in the order of the structure's list, and are given only where an element's atoms differ by 0.05 e or more.", "A Bader charge is not an oxidation state: in a salt it's usually smaller, and in an alloy it also counts how the atoms share the space.", "Our own script averages the atoms' charges, and gives any maximum of the density on a bond between two like atoms of a non-metal or metalloid to those atoms.", "Electrons between the atoms, as in an electride, count as an atom's unless the density has a maximum there.", "The values leave out spin–orbit coupling."], "values": {"mean_charges_e": {"La": 1.54, "Pd": -1.05, "Pt": -1.49, "Sn": -0.13}, "charges_of_unlike_sites_e": {"Sn1": 0.27, "Sn2": -0.61, "Sn3": -0.47, "Sn4": 0.27}, "mean_basin_volumes_Å3": {"La": 24.1, "Pd": 22.9, "Pt": 26.5, "Sn": 26.3}}, "structure": {"cell": {"a": 4.627, "b": 4.594, "c": 9.761, "beta": 102.34}, "sites": [["La", "1a", 0, 0, 0], ["La", "1b", 0.2815, 0.5, 0.4456], ["Pd", "1a", 0.8162, 0, 0.5752], ["Pt", "1b", 0.4773, 0.5, 0.8718], ["Sn", "1a", 0.3855, 0, 0.7223], ["Sn", "1a", 0.7703, 0, 0.3027], ["Sn", "1b", 0.511, 0.5, 0.1434], ["Sn", "1b", 0.9047, 0.5, 0.722]], "relaxed_in": "r²SCAN", "starting_structure": "a calculated one from the Open Quantum Materials Database"}, "ground_state": {"method": "r²SCAN", "program": "our DFT code", "energy_above_hull_meV_per_atom": 4, "magnetic_order": "none"}, "run_times": {"this_property": ["Our DFT code, r²SCAN single point with Bader charges (8 atoms, 432 k-points): 21 s on 16 vCPUs (AMD EPYC)."]}}